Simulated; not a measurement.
{"step": "Sc(CH3C(O)CHC(CH2)O)* → Sc* + CH3C(O)CHC(CH2)O*", "face": "Al₃Sc(111)", "about": "Part of a network of reactions for the thermal atomic layer deposition of Al3Sc on itself. The slab was cut from the crystal at rev-vdW-DF2's lattice (a = 4.094 Å), and is 7.3 Å thick, with its lowest 50% of atoms held and Al and Sc outermost. In rev-vdW-DF2 it had the lowest surface energy of 9 endings of 5 low-index faces that aren't polar, each in its smallest cell, at chemical potentials midway between those of the film's equilibria with its two neighbouring solids. In rev-vdW-DF2's tests of this slab with Cl, CO and an adatom, a finer k-mesh than the energies' moved an energy of adsorption by up to 0.03 eV (2.3%), a wider cell (where the site was the same) by 0.04 eV (2.8%), and more held layers by 0.11 eV (7.6%), where the percentages are of those energies' mean size.", "method": "Plane-wave PAW DFT in our DFT code. rev-vdW-DF2 made the structures and vibrations, from starts that learned potentials proposed, and r²SCAN+rVV10, optB88-vdW and RPBE are single points on those structures. optB88-vdW is close kin to rev-vdW-DF2, so their agreement shows little, and RPBE has no dispersion, so it binds large fragments too weakly. A star marks what is adsorbed. Each fragment is alone in its cell on a clean face, where a film that grows is crowded and rough. Energies are electronic, with no zero-point energy unless they say so. The slab is Al48Sc16, with its lowest 32 atoms held, in a cell of 1.16 nm² by 27.5 Å, with a dipole correction. Its k-mesh is 2×2 shifted for structures and 3×3 shifted for energies, which are extrapolated from a Gaussian smearing of 0.2 eV. Each energy had a search for lower electronic states. rev-vdW-DF2's also tested for a magnet, and the other methods have spin only where it found one. Wavenumbers are with the slab held still, so by the reduced mass the stretch of a bond to one of its atoms is too low, by up to about half where that atom is much the lighter. Reactants and products are each at their lowest found, and apart, from runs that aren't among those timed here. Atoms count as bonded within 1.22 times the sum of their covalent radii plus 0.1 Å, and hollows of different stacking aren't told apart.", "search": "The learned potential PET-MAD began 32 scans, and refined the lowest, which it also tried at 24 other places. Another learned potential climbed from 32 copies of the lowest tops. DFT tried 4 of the lowest paths, and a lower one may exist. Moves between sites and conformers are taken to be faster than the step. One calculator jumped between all these structures, which is the likely cause of any warning on its trajectory's energy.", "known_errors": ["Against 15 barriers of small molecules on Ru, Rh, Ir and NiAl, derived from measurements (three are those of functionals that match molecular beams, one of them RPBE), the mean absolute error was 0.41 eV (46% of the mean size) in rev-vdW-DF2, 0.50 (55%) in r²SCAN+rVV10, 0.35 (39%) in optB88-vdW and 0.16 (18%) in RPBE. On average rev-vdW-DF2 put the 7 from the gas 0.56 eV (77%) too low, the 5 splittings on the surface 0.29 eV (31%) too low and the 3 recombinations 0.28 eV (22%) too high. In rev-vdW-DF2, 29 differences between them of over 0.2 eV (0.87 on average) were 58% off, and 86% had the right sign. So rev-vdW-DF2 missed our pass mark (0.2 eV and 25%, with differences under 50% off and 85% right in sign). RPBE met it. Trends between faces are barely tested. No measured case had a halogen, a precursor or a large ligand, or was on Mo or a silicide.", "In all 26 whole reactions that were checked against tabulated enthalpies (of metal halides, carbonyls and RuO₄), all four methods put the way from the gaseous precursor to the film too far uphill, by a mean 1.6 to 1.9 eV a molecule (47% to 57% of the mean size). Their spread doesn't show this error, and how it's shared among the steps is unknown.", "A random 162 steps were searched again on PET-MAD alone, about three times as hard and from another seed. In rev-vdW-DF2 its top was over 0.1 eV lower (about 14% of a typical barrier) in 24, and that much higher in 11. Only 10 of the lower ones were converged saddles that lead to the products, and those were at most 0.5 eV lower.", "As a test of the program alone, VASP made r²SCAN+rVV10 single points on the same structures for 1099 steps of smaller fragments without spin. Its barriers differed from our DFT code's by a mean 0.004 eV (0.6% of their mean size), and by at most 0.03."], "outcome": "The top is a saddle that was converged on DFT's forces, with a negative curvature along its mode. DFT relaxations from its two sides gave the structures before and after it. Those could stop at 0.05 eV/Å, so either may be a shelf and no true minimum. It's the highest point of a path of several stages, not all of which DFT followed.", "top_above_the_reactants_eV": {"rev-vdW-DF2": 1.9, "r²SCAN+rVV10": 2.03, "optB88-vdW": 1.89, "RPBE": 2.19, "range": "0.30 eV, 15% of their mean size (0.14 eV without RPBE)"}, "reaction_energy_eV": {"rev-vdW-DF2": 1.31, "r²SCAN+rVV10": 1.31, "optB88-vdW": 1.28, "RPBE": 1.59, "range": "0.31 eV, 23% of their mean size (0.03 eV without RPBE)", "signs": "agree"}, "rates": {"about": "By transition-state theory, at kT/h over the highest in free energy of the top and the two sides, with no tunnelling, diffusion or count of equivalent paths. Where two fragments meet, a constant is per site, and is to be multiplied by both coverages. The adsorbate's atoms vibrate harmonically on a rigid slab, with imaginary modes and those under 50 cm⁻¹ raised to that, which understates the entropy of what is loosely bound.", "°C": [200, 300, 400], "forward": {"rev-vdW-DF2_zero_point_change_to_the_top_eV": -0.02, "rev-vdW-DF2_prefactor_over_the_top_at_300_°C_per_s": "1.5e+12", "log10_rate_constant_per_s": {"rev-vdW-DF2": [-7.9, -4.3, -1.9], "r²SCAN+rVV10": [-9.3, -5.5, -2.9], "optB88-vdW": [-7.8, -4.3, -1.8], "RPBE": [-11.0, -6.9, -4.1], "range": [3.2, 2.6, 2.3], "range_without_RPBE": [1.5, 1.2, 1.1]}}, "backward": {"rev-vdW-DF2_zero_point_change_to_the_top_eV": -0.02, "rev-vdW-DF2_prefactor_over_the_top_at_300_°C_per_s": "2.3e+12", "log10_rate_constant_per_s": {"rev-vdW-DF2": [6.3, 7.3, 8.1], "r²SCAN+rVV10": [4.9, 6.2, 7.1], "optB88-vdW": [6.1, 7.2, 8.0], "RPBE": [6.2, 7.3, 8.0], "range": [1.4, 1.1, 1.0], "range_without_RPBE": [1.4, 1.1, 1.0]}}}, "in_rev-vdW-DF2": {"apart": {"Sc(CH3C(O)CHC(CH2)O)*": "Sc to 3 Al and 1 Sc; C to 1 Sc (×2); O to 1 Sc", "Sc*": "Sc to 3 Al", "CH3C(O)CHC(CH2)O*": "O to 2 Al and 1 Sc; O to 1 Al and 1 Sc"}, "along_the_path": {"before": {"eV_against_the_top_on_the_structures_mesh": -1.09, "parting_Sc1–C2_Å": 2.36, "bonded": "Sc to 3 Al; O to 1 Al and 1 Sc (×2)"}, "top": {"eV_against_the_top_on_the_structures_mesh": 0.0, "parting_Sc1–C2_Å": 5.71, "bonded": "Sc to 3 Al; C to 1 Al; O to 1 Al and 1 Sc (×2)"}, "after": {"eV_against_the_top_on_the_structures_mesh": 0.0, "parting_Sc1–C2_Å": 5.75, "bonded": "Sc to 3 Al; C to 1 Al; O to 1 Al and 1 Sc (×2)"}}, "at_the_top": {"bonds_to_the_slab_Å": {"Sc1–Al(s)": [2.69, 2.74, 2.75], "C2–Al(s)": [2.52], "O6–Al(s)": [1.93], "O6–Sc(s)": [2.21], "O14–Al(s)": [1.95], "O14–Sc(s)": [2.18]}, "own_bonds_Å": {"C2–C5": 1.38, "C5–O6": 1.37, "C5–C7": 1.44, "C7–C9": 1.37, "C9–C10": 1.49, "C9–O14": 1.35}, "bader_charge_e": -0.99, "bader_charges_e": {"Sc1": 0.88, "C2": -0.27, "C5": 0.49, "O6": -1.38, "C7": -0.03, "C9": 0.56, "C10": 0.01, "O14": -1.38}, "work_function_eV": {"clean": 4.43, "with_it": 3.12}, "d_band_centre_of_the_bonded_atoms_when_clean_eV": 1.95, "largest_move_of_a_slab_atom_Å": 0.24, "wavenumbers_cm-1": "20 60 98 99 114 121 157 162 205 217 225 273 316 423 438 508 516 633 646 663 754 793 899 918 962 1007 1012 1148 1249 1293 1354 1356 1413 1418 1495 1565 2880 2960 3009 3035 3100 3113", "structure_Å": "Sc1 0.00 0.00 1.95; C2 1.01 -5.59 2.48; H3 -0.04 -5.46 2.21; H4 1.23 -6.39 3.20; C5 1.90 -4.54 2.36; O6 1.65 -3.59 1.41; C7 3.14 -4.46 3.06; H8 3.22 -5.01 4.00; C9 4.26 -3.79 2.62; C10 5.53 -3.71 3.39; H11 5.84 -2.65 3.49; H12 6.34 -4.22 2.83; H13 5.45 -4.16 4.38; O14 4.31 -3.22 1.41; Al(s) 0.06 1.67 -0.16; Al(s) 1.48 -0.87 -0.20; Al(s) -1.46 -1.06 -0.11; Al(s) 1.50 -6.19 0.09; Sc(s) 0.06 -3.47 -0.12; Al(s) 2.97 -3.45 0.01; Sc(s) 5.83 -3.45 -0.13"}}, "doubts": ["Some of these results are doubtful; see the notes after them."], "notes_on_the_results": {"doubts": ["On a rigid slab the saddle has no imaginary mode, so its lowest one is left out of the rates."]}, "run_times": ["a search for a fragment's poses with the learned potential PET-MAD (78 atoms): 984 s on 16 vCPUs (Intel Xeon).", "a search for a step's saddles with the learned potential PET-MAD (78 atoms): 2,449 s on 16 vCPUs (AMD EPYC).", "rev-vdW-DF2 search for a saddle and its ends in our DFT code, with the learned potential PET-MAD choosing the steps, 2 runs (78 atoms): 392 to 3,356 s each on 16 vCPUs (AMD EPYC, Intel Xeon).", "rev-vdW-DF2 relaxation of a slab in our DFT code (64 atoms): 17 s on 16 vCPUs (AMD EPYC).", "rev-vdW-DF2 single point on a slab in our DFT code, with a search for lower electronic states, 3 runs (64 to 78 atoms): 16 to 187 s each on 16 vCPUs (AMD EPYC).", "r²SCAN+rVV10 single point on a slab in our DFT code, with a search for lower electronic states, 2 runs (64 to 78 atoms): 87 to 107 s each on 16 vCPUs (AMD EPYC).", "optB88-vdW single point on a slab in our DFT code, with a search for lower electronic states, 2 runs (64 to 78 atoms): 23 to 33 s each on 16 vCPUs (AMD EPYC).", "RPBE single point on a slab in our DFT code, with a search for lower electronic states, 2 runs (64 to 78 atoms): 19 to 27 s each on 16 vCPUs (AMD EPYC).", "searches for saddles and their ends with a learned potential, and not DFT (78 atoms): 10 s on one shared H100.", "rev-vdW-DF2 force constants of an adsorbate by finite differences in our DFT code, 3 runs (78 atoms): 265 to 599 s each on 16 vCPUs (AMD EPYC, Intel Xeon)."]}